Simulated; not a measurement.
{"step": "CH3OH* → CH3* + OH*", "face": "Ru(10-15)", "about": "Part of a network of reactions for the thermal atomic layer deposition of Ru on itself. The slab was cut from the crystal at rev-vdW-DF2's lattice (a = 2.711, c = 4.276 Å), and is 7.2 Å thick, with its lowest 50% of atoms held. It has narrow (0001) terraces, between steps of both close-packed sorts. In rev-vdW-DF2's tests of this slab with Cl, CO and an adatom, a finer k-mesh than the energies' moved an energy of adsorption by up to 0.01 eV (0.6%), a wider cell (where the site was the same) by 0.01 eV (0.6%), and more held layers by 0.13 eV (7.0%), where the percentages are of those energies' mean size.", "method": "Plane-wave PAW DFT in our DFT code. rev-vdW-DF2 made the structures and vibrations, from starts that learned potentials proposed, and r²SCAN+rVV10, optB88-vdW and RPBE are single points on those structures. optB88-vdW is close kin to rev-vdW-DF2, so their agreement shows little, and RPBE has no dispersion, so it binds large fragments too weakly. A star marks what is adsorbed. Each fragment is alone in its cell on a clean face, where a film that grows is crowded and rough. Energies are electronic, with no zero-point energy unless they say so. The slab is Ru80, with its lowest 40 atoms held, in a cell of 1.35 nm² by 22.5 Å, with a dipole correction. Its k-mesh is 2×2 shifted for structures and 3×3 for energies, which are extrapolated from a Gaussian smearing of 0.2 eV. Each energy had a search for lower electronic states. rev-vdW-DF2's also tested for a magnet, and the other methods have spin only where it found one. Wavenumbers are with the slab held still, so by the reduced mass the stretch of a bond to one of its atoms is too low, by up to about half where that atom is much the lighter. Reactants and products are each at their lowest found, and apart, from runs that aren't among those timed here. Free molecules and solids were relaxed in rev-vdW-DF2 too, in cells and meshes of their own, and each method has one cutoff for them and the slab. Atoms count as bonded within 1.22 times the sum of their covalent radii plus 0.1 Å, and hollows of different stacking aren't told apart.", "search": "The learned potential PET-MAD began 18 scans and 40 guesses with the bonds half made, and refined the lowest, which it also tried at 24 other places. Another learned potential climbed from 32 copies of the lowest tops. DFT tried 4 of the lowest paths, and a lower one may exist. Moves between sites and conformers are taken to be faster than the step. One calculator jumped between all these structures, which is the likely cause of any warning on its trajectory's energy.", "known_errors": ["Against 15 barriers of small molecules on Ru, Rh, Ir and NiAl, derived from measurements (three are those of functionals that match molecular beams, one of them RPBE), the mean absolute error was 0.41 eV (46% of the mean size) in rev-vdW-DF2, 0.50 (55%) in r²SCAN+rVV10, 0.35 (39%) in optB88-vdW and 0.16 (18%) in RPBE. On average rev-vdW-DF2 put the 7 from the gas 0.56 eV (77%) too low, the 5 splittings on the surface 0.29 eV (31%) too low and the 3 recombinations 0.28 eV (22%) too high. In rev-vdW-DF2, 29 differences between them of over 0.2 eV (0.87 on average) were 58% off, and 86% had the right sign. So rev-vdW-DF2 missed our pass mark (0.2 eV and 25%, with differences under 50% off and 85% right in sign). RPBE met it. Trends between faces are barely tested. No measured case had a halogen, a precursor or a large ligand, or was on Mo or a silicide.", "A random 162 steps were searched again on PET-MAD alone, about three times as hard and from another seed. In rev-vdW-DF2 its top was over 0.1 eV lower (about 14% of a typical barrier) in 24, and that much higher in 11. Only 10 of the lower ones were converged saddles that lead to the products, and those were at most 0.5 eV lower.", "As a test of the program alone, VASP made r²SCAN+rVV10 single points on the same structures for 1099 steps of smaller fragments without spin. Its barriers differed from our DFT code's by a mean 0.004 eV (0.6% of their mean size), and by at most 0.03."], "outcome": "The top is a saddle that was converged on DFT's forces, with a negative curvature along its mode. DFT relaxations from its two sides gave the structures before and after it. Those could stop at 0.05 eV/Å, so either may be a shelf and no true minimum.", "top_above_the_reactants_eV": {"rev-vdW-DF2": 1.18, "r²SCAN+rVV10": 1.24, "optB88-vdW": 1.22, "RPBE": 1.31, "range": "0.13 eV, 11% of their mean size (0.06 eV without RPBE)"}, "top_above_the_free_molecule_eV": {"rev-vdW-DF2": 0.16, "r²SCAN+rVV10": 0.04, "optB88-vdW": 0.18, "RPBE": 0.9, "range": "0.86 eV, 269% of their mean size (0.14 eV without RPBE)", "signs": "agree"}, "reaction_energy_eV": {"rev-vdW-DF2": -1.35, "r²SCAN+rVV10": -1.49, "optB88-vdW": -1.31, "RPBE": -1.27, "range": "0.22 eV, 16% of their mean size (0.18 eV without RPBE)", "signs": "agree"}, "rates": {"about": "By transition-state theory, at kT/h over the highest in free energy of the top and the two sides, with no tunnelling, diffusion or count of equivalent paths. Where two fragments meet, a constant is per site, and is to be multiplied by both coverages. The adsorbate's atoms vibrate harmonically on a rigid slab, with imaginary modes and those under 50 cm⁻¹ raised to that, which understates the entropy of what is loosely bound.", "°C": [200, 300, 400], "forward": {"rev-vdW-DF2_zero_point_change_to_the_top_eV": -0.18, "rev-vdW-DF2_prefactor_over_the_top_at_300_°C_per_s": "2.0e+12", "log10_rate_constant_per_s": {"rev-vdW-DF2": [1.6, 3.5, 4.9], "r²SCAN+rVV10": [1.0, 3.0, 4.5], "optB88-vdW": [1.2, 3.2, 4.6], "RPBE": [0.2, 2.4, 3.9], "range": [1.4, 1.1, 1.0], "range_without_RPBE": [0.6, 0.5, 0.4]}}, "backward": {"rev-vdW-DF2_zero_point_change_to_the_top_eV": -0.04, "rev-vdW-DF2_prefactor_over_the_top_at_300_°C_per_s": "5.7e+12", "log10_rate_constant_per_s": {"rev-vdW-DF2": [-13.8, -9.1, -5.9], "r²SCAN+rVV10": [-15.9, -10.9, -7.4], "optB88-vdW": [-13.8, -9.1, -5.9], "RPBE": [-14.4, -9.6, -6.3], "range": [2.1, 1.8, 1.5], "range_without_RPBE": [2.1, 1.8, 1.5]}}, "from_the_gas": {"about": "Of an ideal gas that is trapped at every collision, and then either leaves or takes this step, on 15 sites a nm².", "collisions_per_site_and_s_at_10_Pa": [14000.0, 13000.0, 12000.0], "log10_chance_per_collision": {"rev-vdW-DF2": [-4.3, -4.1, -3.9], "r²SCAN+rVV10": [-3.0, -3.0, -3.0], "optB88-vdW": [-4.5, -4.2, -4.0], "RPBE": [-12.2, -10.6, -9.4], "range": [9.2, 7.6, 6.4], "range_without_RPBE": [1.5, 1.2, 1.0]}}}, "in_rev-vdW-DF2": {"apart": {"CH3OH*": "O to 1 Ru", "CH3*": "C to 2 Ru; H to 1 Ru", "OH*": "O to 2 Ru"}, "along_the_path": {"before": {"eV_against_the_top_on_the_structures_mesh": -1.18, "parting_C1–O5_Å": 1.45, "bonded": "O to 1 Ru"}, "top": {"eV_against_the_top_on_the_structures_mesh": 0.0, "parting_C1–O5_Å": 2.01, "bonded": "C to 1 Ru; H to 1 Ru; O to 1 Ru"}, "after": {"eV_against_the_top_on_the_structures_mesh": -2.57, "parting_C1–O5_Å": 5.28, "bonded": "C to 2 Ru; H to 1 Ru; O to 2 Ru"}}, "at_the_top": {"bonds_to_the_slab_Å": {"C1–Ru(s)": [2.16], "H3–Ru(s)": [1.93], "O5–Ru(s)": [2.05]}, "own_bonds_Å": {"C1–H2": 1.11, "C1–H3": 1.13, "C1–H4": 1.09, "O5–H6": 0.98}, "bader_charge_e": -0.26, "bader_charges_e": {"C1": -0.14, "H2": 0.11, "H3": 0.08, "H4": 0.1, "O5": -0.95, "H6": 0.54}, "work_function_eV": {"clean": 4.87, "with_it": 4.62}, "d_band_centre_of_the_bonded_atoms_when_clean_eV": -1.32, "largest_move_of_a_slab_atom_Å": 0.1, "wavenumbers_cm-1": "567i 70 148 159 269 299 380 508 559 745 790 818 1285 1415 2548 2799 3101 3561", "structure_Å": "C1 0.00 0.00 1.84; H2 -0.82 -0.12 1.10; H3 1.12 0.08 1.73; H4 -0.32 0.21 2.86; O5 0.32 -1.98 1.81; H6 -0.57 -2.39 1.83; Ru(s) 0.77 0.66 -0.07; Ru(s) 1.08 -2.11 -0.09"}}, "notes": ["No barrier was sought between the gas and its adsorbed state."], "run_times": ["a search for a fragment's poses with the learned potential PET-MAD (86 atoms): 232 s on 16 vCPUs (AMD EPYC).", "a search for a step's saddles with the learned potential PET-MAD (86 atoms): 1,767 s on 16 vCPUs (Intel Xeon).", "rev-vdW-DF2 search for a saddle and its ends in our DFT code, with the learned potential PET-MAD choosing the steps, 2 runs (86 atoms): 876 to 6,800 s each on 16 vCPUs (AMD EPYC, Intel Xeon).", "rev-vdW-DF2 relaxation of a slab in our DFT code (80 atoms): 45 s on 16 vCPUs (AMD EPYC).", "rev-vdW-DF2 single point on a slab in our DFT code, with a search for lower electronic states, 3 runs (80 to 86 atoms): 29 to 407 s each on 16 vCPUs (AMD EPYC).", "r²SCAN+rVV10 single point on a slab in our DFT code, with a search for lower electronic states, 2 runs (80 to 86 atoms): 156 to 233 s each on 16 vCPUs (AMD EPYC).", "optB88-vdW single point on a slab in our DFT code, with a search for lower electronic states, 2 runs (80 to 86 atoms): 54 to 131 s each on 16 vCPUs (AMD EPYC, Intel Xeon).", "RPBE single point on a slab in our DFT code, with a search for lower electronic states, 2 runs (80 to 86 atoms): 37 to 57 s each on 16 vCPUs (AMD EPYC).", "searches for saddles and their ends with a learned potential, and not DFT (86 atoms): 23 s on one shared H100.", "rev-vdW-DF2 force constants of an adsorbate by finite differences in our DFT code (86 atoms): 885 s on 16 vCPUs (AMD EPYC)."]}